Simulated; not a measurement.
{"formula": "SrTiO3", "space_group": "Pm-3m", "property": "point defect", "of": {"defect": "Li on Sr's site"}, "method": {"name": "HSE06 supercell at one k-point, with the atoms relaxed from where r²SCAN left them after a search in PBEsol, and corrected for its size, with r²SCAN's changes of energy in a larger supercell of 130 atoms", "program": "VASP 6.6.1, with our DFT code for the band gap and the permittivities, and pydefect 0.10.1 for the correction", "known_error": "Only two deep acceptors' levels were checked, which were 0.06 and 0.13 eV deeper than measured; those tests had no larger supercell and no relaxation in the hybrid."}, "notes": ["Charges from +1 to −1 were calculated, in a supercell of 60 atoms whose images lie 9.6 Å apart. There, at one mean-value k-point, away from Γ, VASP relaxed nine defect structures with PBEsol, and then, with r²SCAN, the best at each charge that the defect held. A relaxation stops, often at its first step in the second functional, once it is predicted to gain under 4 meV more in the first or 8 meV in the second, and that gain is counted. One that runs out of steps may have up to 50 meV left. The size correction (after Kumagai and Oba) uses a static permittivity taken as over 200. In our DFT code's perturbation theory with r²SCAN a polar vibration is imaginary, at 87i cm⁻¹, so the crystal has no static permittivity of its own, and that vibration is taken as real and very soft.", "In such a compound of Ti, HSE06's gap may be too wide as well as too narrow, and the levels' depths err with it.", "The remaining notes are on the crystal's structure and ground state.", "The gap in r²SCAN is typically 20 to 30% too narrow, by our tests."], "caution": "Some of these results are doubtful; see the notes after them.", "structure": {"cell": {"a": 3.907}, "sites": [["Sr", "1a", 0, 0, 0], ["Ti", "1b", 0.5, 0.5, 0.5], ["O", "3c", 0, 0.5, 0.5]], "relaxed_in": "r²SCAN", "starting_structure": "a measured one from the Crystallography Open Database"}, "values": {"host_band_gap_eV": 3.34, "stable_charges": [1, -1], "transition_levels": [{"charges": "+1/-1", "above_valence_band_eV": 0.63, "below_conduction_band_eV": 2.7}]}, "ground_state": {"method": "r²SCAN", "program": "our DFT code", "energy_above_hull_meV_per_atom": 0, "magnetic_order": "none"}, "notes_on_the_results": {"notes": ["The perfect crystal gains by a distortion that a defect or a carrier set off in another calculation, so it is probably unstable at 0 K, and these numbers are for the undistorted form.", "VASP then relaxed the perfect cell and three of the defect's structures in HSE06, on the same lattice. The perfect cell's atoms hardly moved. The valence-band top is the perfect cell's highest level, moved by r²SCAN's step from its k-point to the true top, and the gap of 3.3 eV is HSE06's by our DFT code.", "With r²SCAN, VASP also relaxed the states that are stable or nearly so in a larger supercell, of 130 atoms whose images lie 12.4 Å apart, and corrected them likewise. That changed their energies by −0.25 eV at +1, −0.10 eV at 0 and −0.04 eV at −1. HSE06 wasn't run in that cell, and its energies at those charges are given the same changes. A still larger cell might move a level by up to as much again, either way.", "As the Fermi level rises through the gap, the defect's charge goes from +1 to −1. (+1/−1) lies 0.63 eV above the valence-band top and 2.70 eV below the conduction-band bottom. It takes more than one electron at once (negative U), and there the charge 0 lies 0.38 eV higher.", "Counting from the valence-band top, the study from r²SCAN's energies, in the same gap, has (+1/−1) at 0.52 eV.", "At a charge of −1, it has 6 O at 2.03 to 2.78 Å, where Sr had 12 O at 2.76 Å, and lies 0.9 Å off the site. At a charge of +1, it has 10 O at 2.03 to 2.91 Å, where Sr had 12 O at 2.76 Å, and lies 0.4 Å off the site, and one O atom has moved 1.4 Å towards the defect's site.", "The defect's own relaxation in HSE06 gained 0.08 eV at +1, 0.07 eV at 0 and 0.07 eV at −1.", "The following capture's numbers are only for information, and aren't settled, since one of its two states isn't counted as stable. At a charge of 0 the defect can capture an electron from the conduction-band bottom, which frees 3.08 eV. The atoms then move, by 2.5 amu^½ Å in mass-weighted distance, and give 1.25 eV to phonons, so the emission peaks at 1.83 eV. Of that relaxation, 0.37 eV is the correction for the cell's size, mostly for the ions' polarisation beyond it. The motion and its forces are only those within the cell. By the forces that set off that motion, the phonons' mean energy is 61 meV, and so the Huang–Rhys factor is 20. That makes the band 0.65 eV wide at half its height in the cold, and 0.72 eV at 300 K. The two states' parabolas cross 0.67 eV up, which is the classical barrier to capture without light. Any error in HSE06's gap passes into these energies. This capture is at the level (0/−1), 0.25 eV above the valence-band top and 3.08 eV below the conduction-band bottom. That isn't among the levels above, since the state at a charge of 0 misses being stable by 0.38 eV where it comes nearest. In that state, with one unpaired electron and 64% of the atoms' spin on one O, it has 6 O at 2.02 to 2.84 Å, where Sr had 12 O at 2.76 Å, and lies 1.0 Å off the site.", "Places off the site weren't searched at a charge of −1, and so small an ion may lie lower at one. This Li has no valence electron left to give once the defect's charge is −1, so at +1 the further holes are on the host's atoms, some of which may have formed a new bond. Only the nearest neighbours are listed, so longer bonds may be left out."]}, "run_times": {"this_property": ["Our DFT code, r²SCAN single point (5 atoms, 128 k-points): 6 s on 4 vCPUs (Intel Xeon Platinum 8259CL).", "Our DFT code, HSE06 single point (5 atoms, 128 k-points): 5 s on 16 vCPUs (AMD EPYC).", "Our DFT code, r²SCAN single point with band energies (5 atoms, 500 k-points, bands at 4 k-points): 4 s on 4 vCPUs (AMD EPYC).", "Our DFT code, r²SCAN DFPT Γ-point phonons, permittivity and Born charges with their ground state (5 atoms, 256 k-points, 256-point k-mesh for the density and further k-points of its own for the field's response): 16 s on 4 vCPUs (Intel Xeon 6975P-C).", "pydefect, finite-size charge corrections, 24 runs: 2 to 3 s each on 4 vCPUs, summing to 54 s.", "Its runs, timed or not, include those on the perfect crystal, and the semilocal search for the defect's structures."]}}